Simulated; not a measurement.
{"formula": "PbZrO3", "space_group": "Pba2", "property": "large polarons", "method": {"name": "r²SCAN, by Fröhlich's model and Feynman's solution of it, from the band masses, the Born charges and the vibrations at Γ", "program": "dft", "known_error": "In our tests on six simple semiconductors and halides, the electrons' coupling lay within 20% of the value that follows from measurements in five (listed by Devreese, arXiv:cond-mat/0004497) and was half of it in CuCl (whose measured phonon we took from memory), and holes, edges of d or f bands and compounds of Pb, Bi or Po weren't tested."}, "notes": ["Spin–orbit coupling is left out. Where an edge is made of the levels of Pb, other than s levels, it can change that carrier's mass severalfold, and the other values change with the mass.", "Masses are in electron masses, at the polar phonons' energy from each band edge, and α is the Fröhlich coupling. The model leaves out short-range forces, which can trap a carrier whatever its α.", "Here k is in the reciprocal vectors of the cell that is given.", "The remaining notes are on the crystal's structure and ground state.", "The gap in r²SCAN is typically 20 to 30% too narrow, by our tests.", "With spin–orbit coupling a gap in r²SCAN is usually too narrow, so it needn't be nearer the real one than the gap without."], "caution": "Some of these results are doubtful; see the notes after them.", "values": {"electron_frohlich_coupling": null, "electron_polaron_binding_meV": null, "electron_polaron_mass_m_e": null, "hole_frohlich_coupling": null, "hole_polaron_binding_meV": null, "hole_polaron_mass_m_e": null, "mean_longitudinal_polar_phonon_meV": 47}, "structure": {"cell": {"a": 5.948, "b": 11.8, "c": 4.185}, "sites": [["Pb", "4c", 0.1912, 0.1344, 0], ["Zr", "4c", 0.2386, 0.3781, 0.4515], ["O", "2a", 0, 0, 0.3893], ["O", "2b", 0, 0.5, 0.4171], ["O", "4c", 0.0307, 0.2394, 0.4129], ["O", "4c", 0.2162, 0.8655, 0.9325]], "relaxed_in": "r²SCAN", "starting_structure": "a calculated one from the Materials Project"}, "ground_state": {"method": "r²SCAN", "program": "dft", "energy_above_hull_meV_per_atom": 37, "magnetic_order": "none"}, "notes_on_the_results": {"notes": ["ε∞ is 5.45 and ε₀ is too large to be sure of, and 1/ε∞ − 1/ε₀, as a mean over directions, is 0.180. The longitudinal polar modes that screen most lie between 13 and 83 meV. One mean stands for them only roughly.", "Electrons, at the zone-boundary point k = (0.5, 0, 0): the conductivity mass is 0.38, and α uses ⟨√m⟩² = 0.38, over 2 bands. Summed over the polar modes, α is 2.05, and with a mean phonon of 47 meV the length √(ħ/2mω) is 14.7 Å. The polaron is bound by 99.4 meV, and its mass is 0.56. The bands' mixing, which is left out, would make the polaron heavier. None of these numbers for the electrons counts as a value, since in r²SCAN another valley at a point near k = (0, 0, 0.5), or a flat stretch of the band, lies within 0.05 eV of their edge, and the model leaves that out.", "Holes, at the zone-boundary point k = (0.5, 0, 0): the conductivity mass is 0.80, and α uses ⟨√m⟩² = 0.82, over 2 bands. Summed over the polar modes, α is 3.03, and with a mean phonon of 47 meV the length √(ħ/2mω) is 10.0 Å. The polaron is bound by 149 meV, and its mass is 1.6. The bands' mixing, which is left out, would make the polaron heavier. By direction and band, the masses run from about 0.39 to 1.4 or more, so one mass stands for them only roughly. None of these numbers for the holes counts as a value, since in r²SCAN another valley at the zone-boundary point k = (0, 0, 0.5), or a flat stretch of the band, lies within 0.05 eV of their edge, and the model leaves that out.", "The lowest vibration at Γ, at 11 cm⁻¹, is too near zero to tell whether the crystal would distort.", "The remaining notes are on the crystal's structure and ground state.", "The crystal's relaxation began in space group Pba2 with 40 atoms in the primitive cell, and ended within 0.03 Å of a smaller cell in that group."]}, "run_times": {"this_property": ["r²SCAN DFPT Γ-point phonons, permittivity and Born charges with their ground state (20 atoms, 32 k-points, further k-points of its own for the field's response): 66 s on 16 vCPUs (AMD EPYC).", "r²SCAN DFPT Γ-point phonons with their ground state (20 atoms, 150 k-points): 2.4 min on 16 vCPUs (AMD EPYC).", "r²SCAN single point with band energies (20 atoms, 32 k-points, bands at 56 k-points): 15 s on 16 vCPUs (AMD EPYC).", "r²SCAN single point with band energies, 5 runs (20 atoms, 32 k-points): from 15 s (bands at 5 k-points) to 24 s (bands at 17 k-points) on 4 vCPUs (AMD EPYC), summing to 1.8 min.", "Together these used 67 vCPU-minutes."]}}